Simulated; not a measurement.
{"step": "Ni(tmeda)Cl* → Ni(tmeda)* + Cl*", "abbreviations": {"tmeda": "tetramethylethylenediamine, C6H16N2"}, "face": "NiSi(010)", "about": "Part of a network of reactions for the thermal atomic layer deposition of NiSi on itself. The slab was cut from the crystal at rev-vdW-DF2's lattice (a = 5.156, b = 3.364, c = 5.600 Å), and is 6.7 Å thick, with its lowest 40% of atoms held and Ni and Si outermost. In rev-vdW-DF2 its surface energy is 16% above that of the lowest face that was tried, (111), at chemical potentials midway between those of the film's equilibria with its two neighbouring solids. In rev-vdW-DF2's tests of this slab with Cl, CO and an adatom, a finer k-mesh than the energies' moved an energy of adsorption by up to 0.01 eV (0.9%), a wider cell (where the site was the same) by 0.05 eV (3.9%), and more held layers by 0.03 eV (2.3%), where the percentages are of those energies' mean size. Large adsorbates in the wide cell also shift the top atoms sideways, by up to 0.5 Å, which those tests don't cover. ", "method": "Plane-wave PAW DFT in our DFT code. rev-vdW-DF2 made the structures and vibrations, from starts that learned potentials proposed, and r²SCAN+rVV10, optB88-vdW and RPBE are single points on those structures. optB88-vdW is close kin to rev-vdW-DF2, so their agreement shows little, and RPBE has no dispersion, so it binds large fragments too weakly. A star marks what is adsorbed. Each fragment is alone in its cell on a clean face, where a film that grows is crowded and rough. Energies are electronic, with no zero-point energy unless they say so. The slab is Ni60Si60, with its lowest 48 atoms held, in a cell of 1.73 nm² by 25 Å, with a dipole correction. Its k-mesh is 2×2 shifted for structures and 3×3 shifted for energies, which are extrapolated from a Gaussian smearing of 0.2 eV. Each energy had a search for lower electronic states. rev-vdW-DF2's also tested for a magnet, and the other methods have spin only where it found one. Wavenumbers are with the slab held still, so by the reduced mass the stretch of a bond to one of its atoms is too low, by up to about half where that atom is much the lighter. Reactants and products are each at their lowest found, and apart, from runs that aren't among those timed here. Atoms count as bonded within 1.22 times the sum of their covalent radii plus 0.1 Å, and hollows of different stacking aren't told apart.", "search": "The learned potential PET-MAD began 18 scans and 40 guesses with the bonds half made, and refined the lowest, which it also tried at 24 other places. Another learned potential climbed from 32 copies of the lowest tops. DFT tried 3 of the lowest paths, and a lower one may exist. Moves between sites and conformers are taken to be faster than the step. One calculator jumped between all these structures, which is the likely cause of any warning on its trajectory's energy.", "known_errors": ["Against 15 barriers of small molecules on Ru, Rh, Ir and NiAl, derived from measurements (three are those of functionals that match molecular beams, one of them RPBE), the mean absolute error was 0.41 eV (46% of the mean size) in rev-vdW-DF2, 0.50 (55%) in r²SCAN+rVV10, 0.35 (39%) in optB88-vdW and 0.16 (18%) in RPBE. On average rev-vdW-DF2 put the 7 from the gas 0.56 eV (77%) too low, the 5 splittings on the surface 0.29 eV (31%) too low and the 3 recombinations 0.28 eV (22%) too high. In rev-vdW-DF2, 29 differences between them of over 0.2 eV (0.87 on average) were 58% off, and 86% had the right sign. So rev-vdW-DF2 missed our pass mark (0.2 eV and 25%, with differences under 50% off and 85% right in sign). RPBE met it. Trends between faces are barely tested. No measured case had a halogen, a precursor or a large ligand, or was on Mo or a silicide.", "In all 26 whole reactions that were checked against tabulated enthalpies (of metal halides, carbonyls and RuO₄), all four methods put the way from the gaseous precursor to the film too far uphill, by a mean 1.6 to 1.9 eV a molecule (47% to 57% of the mean size). Their spread doesn't show this error, and how it's shared among the steps is unknown.", "A random 162 steps were searched again on PET-MAD alone, about three times as hard and from another seed. In rev-vdW-DF2 its top was over 0.1 eV lower (about 14% of a typical barrier) in 24, and that much higher in 11. Only 10 of the lower ones were converged saddles that lead to the products, and those were at most 0.5 eV lower.", "As a test of the program alone, VASP made r²SCAN+rVV10 single points on the same structures for 1099 steps of smaller fragments without spin. Its barriers differed from our DFT code's by a mean 0.004 eV (0.6% of their mean size), and by at most 0.03."], "outcome": "On the lowest proposed path DFT couldn't converge this step's saddle, so the barrier is only an estimate, which may be too high or too low. The top is no stationary point: DFT relaxed it with its reacting coordinates held where PET-MAD's path was highest, and with springs on any other bond within the adsorbate that was about to part. ", "reaction_energy_eV": {"rev-vdW-DF2": -0.63, "r²SCAN+rVV10": -0.84, "optB88-vdW": -0.48, "RPBE": -0.34, "range": "0.50 eV, 87% of their mean size (0.36 eV without RPBE)", "signs": "agree"}, "in_rev-vdW-DF2": {"apart": {"Ni(tmeda)Cl*": "Ni to 2 Si; Cl to 1 Ni", "Ni(tmeda)*": "Ni to 3 Ni and 3 Si; N to 1 Si", "Cl*": "Cl to 1 Si"}, "at_the_top": {"bonds_to_the_slab_Å": {"Ni1–Si(s)": [2.23, 2.26], "Cl26–Ni(s)": [2.28]}, "own_bonds_Å": {"Ni1–N6": 2.1, "C2–N6": 1.48, "N6–C7": 1.48, "N6–C11": 1.48, "C11–C14": 1.51, "Ni1–N17": 2.12, "C14–N17": 1.49, "N17–C18": 1.49, "N17–C22": 1.48}, "bader_charge_e": -0.37, "bader_charges_e": {"Ni1": 0.07, "C2": 0.29, "N6": -0.93, "C7": 0.27, "C11": 0.3, "C14": 0.3, "N17": -0.94, "C18": 0.27, "C22": 0.29, "Cl26": -0.62}, "work_function_eV": {"clean": 5.02, "with_it": 3.99}, "d_band_centre_of_the_bonded_atoms_when_clean_eV": -1.77, "largest_move_of_a_slab_atom_Å": 0.22, "wavenumbers_cm-1": "16 39 58 64 84 104 119 123 145 173 205 209 215 231 246 264 280 296 301 309 376 392 436 449 466 478 585 762 787 922 934 978 991 1000 1030 1052 1078 1082 1106 1145 1169 1191 1218 1222 1264 1269 1335 1371 1385 1390 1411 1414 1422 1423 1426 1430 1439 1442 1444 1451 1455 1459 2890 2892 2893 2896 2897 2911 2971 2978 2981 2982 2984 3002 3019 3022 3031 3031", "structure_Å": "Ni1 0.00 0.00 1.68; C2 2.24 -0.90 3.35; H3 2.89 -1.00 2.47; H4 1.60 -1.80 3.39; H5 2.86 -0.84 4.26; N6 1.42 0.33 3.20; C7 2.35 1.48 3.05; H8 2.97 1.58 3.95; H9 3.01 1.31 2.19; H10 1.76 2.40 2.89; C11 0.59 0.57 4.41; H12 1.22 0.50 5.32; H13 0.20 1.59 4.33; C14 -0.53 -0.44 4.47; H15 -1.15 -0.27 5.37; H16 -0.14 -1.46 4.53; N17 -1.38 -0.35 3.25; C18 -2.30 0.82 3.36; H19 -2.95 0.84 2.48; H20 -1.73 1.76 3.39; H21 -2.92 0.72 4.27; C22 -2.19 -1.58 3.16; H23 -2.88 -1.50 2.31; H24 -2.79 -1.72 4.08; H25 -1.54 -2.45 3.00; Cl26 -0.40 3.70 2.37; Si(s) -1.55 -0.12 0.05; Si(s) 1.40 0.44 0.01; Ni(s) -0.43 3.34 0.12"}}, "notes": ["Whatever has over nine atoms other than H is in a wider cell than the rest. Each energy is taken against its own cell's clean slab."], "run_times": ["a search for a fragment's poses with the learned potential PET-MAD (146 atoms): 1,904 s on 16 vCPUs (Intel Xeon).", "a search for a step's saddles with the learned potential PET-MAD (146 atoms): 3,837 s on 16 vCPUs (AMD EPYC).", "rev-vdW-DF2 search for a saddle and its ends in our DFT code, with the learned potential PET-MAD choosing the steps, 2 runs (146 atoms): 618 to 3,192 s each on 16 vCPUs (AMD EPYC, Intel Xeon).", "rev-vdW-DF2 relaxation of a slab in our DFT code (120 atoms): 128 s on 16 vCPUs (Intel Xeon).", "rev-vdW-DF2 single point on a slab in our DFT code, with a search for lower electronic states, 3 runs (120 to 146 atoms): 95 to 810 s each on 16 vCPUs (AMD EPYC, Intel Xeon).", "r²SCAN+rVV10 single point on a slab in our DFT code, with a search for lower electronic states, 2 runs (120 to 146 atoms): 344 to 472 s each on 16 vCPUs (AMD EPYC, Intel Xeon).", "optB88-vdW single point on a slab in our DFT code, with a search for lower electronic states, 2 runs (120 to 146 atoms): 124 to 138 s each on 16 vCPUs (AMD EPYC, Intel Xeon).", "RPBE single point on a slab in our DFT code, with a search for lower electronic states, 2 runs (120 to 146 atoms): 81 to 119 s each on 16 vCPUs (AMD EPYC, Intel Xeon).", "searches for saddles and their ends with a learned potential, and not DFT (146 atoms): 23 s on one shared H100.", "rev-vdW-DF2 force constants of an adsorbate by finite differences in our DFT code, 5 runs (146 atoms): 1,050 to 2,385 s each on 16 vCPUs (AMD EPYC, Intel Xeon)."]}